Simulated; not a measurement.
{"series": "Crystals in Cmcm with 2 Au and 2 X in the primitive cell: Hall coefficients", "what_changes": "the element X, and at times its site or the structure's type", "about": "These values are gathered from the members' own records, and the series may have further members that aren't given here. A pair of members is compared in the methods that have both. The methods disagree on it if two put it in opposite orders, each by more than any stated margin, and it's otherwise too close to tell if one is within that margin. Signs are counted likewise. A percentage is null where the mean size is within the margin. Agreement between methods doesn't show that they're right.", "quantities": [{"quantity": "the mean weak-field Hall coefficient at 295 K, for equal mean free paths, in 1e-10 m³/C", "methods_and_checks": ["Plane-wave PAW DFT, on perfect crystals at zero pressure, some of which may really be disordered, or stable only at another pressure or temperature. The main method is r²SCAN. Every method takes the main one's 0 K lattice. The transport is semiclassical, and the scattering isn't calculated: all states are assumed to have equal paths. The mean is a third of the Hall tensor's trace, and is negative for electrons. Our Hall coefficients missed their lab check, which was fixed beforehand for equal paths. In 15 nonmagnetic compounds at room temperature, two of them silicides and none an aluminide, the main method's differed from the measured ones by a median 59%, with one sign wrong, and 5 of 14 elements' signs were wrong too. For equal times the compounds' differed by 57%, with no sign wrong. With the phonons' own scattering they differed by 39%, with no sign wrong, in the 14 that gave a value. Most of the measurements are of films or were read off figures, and three doubtful ones were left out. Other studies of three of our worst misses, which we looked for only afterwards, differ from those used by up to tenfold and lie nearer to ours, so these figures may overstate our errors up to twofold."], "members": [{"member": "CaAu (Cmcm)", "note": "For a field along at least one axis, the Hall coefficient's sign depends on the scattering.", "r²SCAN": -0.556, "PBEsol": -0.551, "LAK": -0.666, "HSE06": -0.319, "r²SCAN with spin–orbit coupling": -0.295}, {"member": "YAu (Cmcm)", "note": "In HSE06 the program warned of a possible lower state, with a gap or unpaired spins, though true metals can get that warning too. None was searched for. The mean Hall coefficient's sign depends on the scattering: r²SCAN's for equal paths is the opposite of that for the phonons' own scattering in RPBE, and so may be wrong. In r²SCAN its bands' parts of the mean Hall coefficient for equal paths nearly cancel, so unequal scattering could change even its sign.", "r²SCAN": -0.19, "PBEsol": -0.38, "LAK": 0.227, "HSE06": 0.664, "r²SCAN with spin–orbit coupling": 0.211}, {"member": "LaAu (Cmcm)", "note": "In HSE06 the program warned of a possible lower state, with a gap or unpaired spins, though true metals can get that warning too. None was searched for. The mean Hall coefficient's sign depends on the scattering: r²SCAN's for equal paths is the opposite of that for equal times and the phonons' own scattering in r²SCAN, PBEsol and RPBE, and so may be wrong. In r²SCAN its bands' parts of the mean Hall coefficient for equal paths nearly cancel, so unequal scattering could change even its sign.", "r²SCAN": 0.927, "PBEsol": 0.501, "LAK": 1.1, "HSE06": -0.343, "r²SCAN with spin–orbit coupling": 0.197}], "agreement": {"margin": 0.05, "all methods": {"on_each_member's_sign": {"agree": 1, "disagree": 2}, "on_each_pair's_order": {"agree": 1, "disagree": 1, "too_close_to_tell": 1}}, "PBEsol against r²SCAN": {"on_each_member's_sign": {"agree": 3, "disagree": 0}, "on_each_pair's_order": {"agree": 3, "disagree": 0}, "mean_difference": -0.204, "mean_absolute_difference_as_percent_of_the_mean_size": 37.1, "mean_absolute_difference_in_changes_between_members_as_percent_of_their_mean_size": 29.1}, "LAK against r²SCAN": {"on_each_member's_sign": {"agree": 2, "disagree": 1}, "on_each_pair's_order": {"agree": 3, "disagree": 0}, "mean_difference": 0.16, "mean_absolute_difference_as_percent_of_the_mean_size": 41.8, "mean_absolute_difference_in_changes_between_members_as_percent_of_their_mean_size": 35.5}, "HSE06 against r²SCAN": {"on_each_member's_sign": {"agree": 1, "disagree": 2}, "on_each_pair's_order": {"agree": 1, "disagree": 1, "too_close_to_tell": 1}, "mean_difference": -0.0597, "mean_absolute_difference_as_percent_of_the_mean_size": 141.1, "mean_absolute_difference_in_changes_between_members_as_percent_of_their_mean_size": 143.2}, "r²SCAN with spin–orbit coupling against r²SCAN": {"on_each_member's_sign": {"agree": 2, "disagree": 1}, "on_each_pair's_order": {"agree": 2, "disagree": 0, "too_close_to_tell": 1}, "mean_difference": -0.0227, "mean_absolute_difference_as_percent_of_the_mean_size": 83.2, "mean_absolute_difference_in_changes_between_members_as_percent_of_their_mean_size": 76.3}}}, {"quantity": "the mean weak-field Hall coefficient at 295 K, for equal relaxation times, in 1e-10 m³/C", "methods_and_checks": ["Plane-wave PAW DFT, on perfect crystals at zero pressure, some of which may really be disordered, or stable only at another pressure or temperature. The main method is r²SCAN. Every method takes the main one's 0 K lattice. The transport is semiclassical, and the scattering isn't calculated: all states are assumed to have equal times. The mean is a third of the Hall tensor's trace, and is negative for electrons. Our Hall coefficients missed their lab check, which was fixed beforehand for equal paths. In 15 nonmagnetic compounds at room temperature, two of them silicides and none an aluminide, the main method's differed from the measured ones by a median 59%, with one sign wrong, and 5 of 14 elements' signs were wrong too. For equal times the compounds' differed by 57%, with no sign wrong. With the phonons' own scattering they differed by 39%, with no sign wrong, in the 14 that gave a value. Most of the measurements are of films or were read off figures, and three doubtful ones were left out. Other studies of three of our worst misses, which we looked for only afterwards, differ from those used by up to tenfold and lie nearer to ours, so these figures may overstate our errors up to twofold."], "members": [{"member": "CaAu (Cmcm)", "note": "For a field along at least one axis, the Hall coefficient's sign depends on the scattering.", "r²SCAN": 0.003, "PBEsol": -0.013, "LAK": -0.031, "HSE06": -0.115, "r²SCAN with spin–orbit coupling": -0.026}, {"member": "YAu (Cmcm)", "note": "In HSE06 the program warned of a possible lower state, with a gap or unpaired spins, though true metals can get that warning too. None was searched for. The mean Hall coefficient's sign depends on the scattering: r²SCAN's for equal paths is the opposite of that for the phonons' own scattering in RPBE, and so may be wrong. In r²SCAN its bands' parts of the mean Hall coefficient for equal paths nearly cancel, so unequal scattering could change even its sign.", "r²SCAN": -0.292, "PBEsol": -0.374, "LAK": -0.208, "HSE06": 0.212, "r²SCAN with spin–orbit coupling": -0.211}, {"member": "LaAu (Cmcm)", "note": "In HSE06 the program warned of a possible lower state, with a gap or unpaired spins, though true metals can get that warning too. None was searched for. The mean Hall coefficient's sign depends on the scattering: r²SCAN's for equal paths is the opposite of that for equal times and the phonons' own scattering in r²SCAN, PBEsol and RPBE, and so may be wrong. In r²SCAN its bands' parts of the mean Hall coefficient for equal paths nearly cancel, so unequal scattering could change even its sign.", "r²SCAN": -2.03, "PBEsol": -2.56, "LAK": -2.18, "HSE06": -3.07, "r²SCAN with spin–orbit coupling": -1.68}], "agreement": {"margin": 0.05, "all methods": {"on_each_member's_sign": {"agree": 1, "disagree": 1, "too_close_to_tell": 1}, "on_each_pair's_order": {"agree": 2, "disagree": 1}}, "PBEsol against r²SCAN": {"on_each_member's_sign": {"agree": 2, "disagree": 0, "too_close_to_tell": 1}, "on_each_pair's_order": {"agree": 3, "disagree": 0}, "mean_difference": -0.209, "mean_absolute_difference_as_percent_of_the_mean_size": 27.0, "mean_absolute_difference_in_changes_between_members_as_percent_of_their_mean_size": 25.3}, "LAK against r²SCAN": {"on_each_member's_sign": {"agree": 2, "disagree": 0, "too_close_to_tell": 1}, "on_each_pair's_order": {"agree": 3, "disagree": 0}, "mean_difference": -0.0333, "mean_absolute_difference_as_percent_of_the_mean_size": 11.5, "mean_absolute_difference_in_changes_between_members_as_percent_of_their_mean_size": 11.5}, "HSE06 against r²SCAN": {"on_each_member's_sign": {"agree": 1, "disagree": 1, "too_close_to_tell": 1}, "on_each_pair's_order": {"agree": 2, "disagree": 1}, "mean_difference": -0.218, "mean_absolute_difference_as_percent_of_the_mean_size": 71.5, "mean_absolute_difference_in_changes_between_members_as_percent_of_their_mean_size": 75.9}, "r²SCAN with spin–orbit coupling against r²SCAN": {"on_each_member's_sign": {"agree": 2, "disagree": 0, "too_close_to_tell": 1}, "on_each_pair's_order": {"agree": 3, "disagree": 0}, "mean_difference": 0.134, "mean_absolute_difference_as_percent_of_the_mean_size": 19.8, "mean_absolute_difference_in_changes_between_members_as_percent_of_their_mean_size": 18.6}}}, {"quantity": "the mean weak-field Hall coefficient at 295 K, for the phonons' own scattering, in 1e-10 m³/C", "methods_and_checks": ["Plane-wave PAW DFT, on perfect crystals at zero pressure, some of which may really be disordered, or stable only at another pressure or temperature. The main method is r²SCAN. The linearised Boltzmann equation was solved at 295 K, at each functional's own 0 K lattice and without spin–orbit coupling, with harmonic phonons and their couplings from density-functional perturbation theory. It leaves out thermal expansion, anharmonicity, defects and all other scattering. The mean is a third of the Hall tensor's trace, and is negative for electrons. Our Hall coefficients missed their lab check, which was fixed beforehand for equal paths. In 15 nonmagnetic compounds at room temperature, two of them silicides and none an aluminide, the main method's differed from the measured ones by a median 59%, with one sign wrong, and 5 of 14 elements' signs were wrong too. For equal times the compounds' differed by 57%, with no sign wrong. With the phonons' own scattering they differed by 39%, with no sign wrong, in the 14 that gave a value. Most of the measurements are of films or were read off figures, and three doubtful ones were left out. Other studies of three of our worst misses, which we looked for only afterwards, differ from those used by up to tenfold and lie nearer to ours, so these figures may overstate our errors up to twofold."], "members": [{"member": "CaAu (Cmcm)", "r²SCAN": 0.012, "PBEsol": -0.055, "RPBE": -0.334}, {"member": "YAu (Cmcm)", "note": "In HSE06 the program warned of a possible lower state, with a gap or unpaired spins, though true metals can get that warning too. None was searched for. With the phonons' scattering, the methods disagree on the mean Hall coefficient's sign.", "r²SCAN": -0.12, "PBEsol": -0.103, "RPBE": 0.28}, {"member": "LaAu (Cmcm)", "note": "In HSE06 the program warned of a possible lower state, with a gap or unpaired spins, though true metals can get that warning too. None was searched for.", "r²SCAN": -2.29, "PBEsol": -2.73, "RPBE": -3.13}], "agreement": {"margin": 0.05, "all methods": {"on_each_member's_sign": {"agree": 1, "disagree": 1, "too_close_to_tell": 1}, "on_each_pair's_order": {"agree": 2, "disagree": 1}}, "PBEsol against r²SCAN": {"on_each_member's_sign": {"agree": 2, "disagree": 0, "too_close_to_tell": 1}, "on_each_pair's_order": {"agree": 2, "disagree": 0, "too_close_to_tell": 1}, "mean_difference": -0.163, "mean_absolute_difference_as_percent_of_the_mean_size": 21.6, "mean_absolute_difference_in_changes_between_members_as_percent_of_their_mean_size": 19.9}, "RPBE against r²SCAN": {"on_each_member's_sign": {"agree": 1, "disagree": 1, "too_close_to_tell": 1}, "on_each_pair's_order": {"agree": 2, "disagree": 1}, "mean_difference": -0.262, "mean_absolute_difference_as_percent_of_the_mean_size": 65.5, "mean_absolute_difference_in_changes_between_members_as_percent_of_their_mean_size": 53.9}}}, {"quantity": "the transverse magnetoresistance at 295 K, in 10 T and for a path of 10 nm, in %", "methods_and_checks": ["Plane-wave PAW DFT, on perfect crystals at zero pressure, some of which may really be disordered, or stable only at another pressure or temperature. The main method is r²SCAN. Every method takes the main one's 0 K lattice. The transport is semiclassical, and the scattering isn't calculated: all states are assumed to have equal paths. It's a mean over three axes at right angles, and has no lab check."], "members": [{"member": "CaAu (Cmcm)", "r²SCAN": 1.1, "PBEsol": 1.1, "LAK": 1.1, "HSE06": 1.4, "r²SCAN with spin–orbit coupling": 1.4}, {"member": "YAu (Cmcm)", "note": "In HSE06 the program warned of a possible lower state, with a gap or unpaired spins, though true metals can get that warning too. None was searched for.", "r²SCAN": 1.6, "PBEsol": 1.6, "LAK": 1.6, "HSE06": 1.5, "r²SCAN with spin–orbit coupling": 0.99}, {"member": "LaAu (Cmcm)", "note": "In HSE06 the program warned of a possible lower state, with a gap or unpaired spins, though true metals can get that warning too. None was searched for.", "r²SCAN": 1.6, "PBEsol": 1.7, "LAK": 1.7, "HSE06": 1.6, "r²SCAN with spin–orbit coupling": 1.3}], "agreement": {"margin": 0.01, "all methods": {"on_each_member's_sign": {"agree": 3, "disagree": 0}, "on_each_pair's_order": {"agree": 0, "disagree": 2, "too_close_to_tell": 1}}, "PBEsol against r²SCAN": {"on_each_member's_sign": {"agree": 3, "disagree": 0}, "on_each_pair's_order": {"agree": 2, "disagree": 0, "too_close_to_tell": 1}, "mean_difference": 0.0333, "mean_absolute_difference_as_percent_of_the_mean_size": 2.3, "mean_absolute_difference_in_changes_between_members_as_percent_of_their_mean_size": 20.0}, "LAK against r²SCAN": {"on_each_member's_sign": {"agree": 3, "disagree": 0}, "on_each_pair's_order": {"agree": 2, "disagree": 0, "too_close_to_tell": 1}, "mean_difference": 0.0333, "mean_absolute_difference_as_percent_of_the_mean_size": 2.3, "mean_absolute_difference_in_changes_between_members_as_percent_of_their_mean_size": 20.0}, "HSE06 against r²SCAN": {"on_each_member's_sign": {"agree": 3, "disagree": 0}, "on_each_pair's_order": {"agree": 2, "disagree": 0, "too_close_to_tell": 1}, "mean_difference": 0.0667, "mean_absolute_difference_as_percent_of_the_mean_size": 9.3, "mean_absolute_difference_in_changes_between_members_as_percent_of_their_mean_size": 80.0}, "r²SCAN with spin–orbit coupling against r²SCAN": {"on_each_member's_sign": {"agree": 3, "disagree": 0}, "on_each_pair's_order": {"agree": 0, "disagree": 2, "too_close_to_tell": 1}, "mean_difference": -0.203, "mean_absolute_difference_as_percent_of_the_mean_size": 28.1, "mean_absolute_difference_in_changes_between_members_as_percent_of_their_mean_size": 182.0}}}]}